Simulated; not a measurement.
{"formula": "Ba2CdUS6", "space_group": "C2/m", "property": "relaxed structure and formation energy", "method": {"name": "r²SCAN+rVV10", "program": "dft", "known_error": "On compounds of Pa to Cm in our tests, with or without rVV10, it missed over 50 measured formation enthalpies by 0.07 to 0.08 eV per atom and 147 volumes by 2.2% on average. Its competing phases and elements may have used any of our builds. Put on one zero, their energies agreed within 0.13 meV per atom in nine of ten, but about one magnetic run in fifty ended in another state."}, "notes": ["A learned potential took the relaxation's first steps, and DFT finished it. No distortion of lower symmetry was looked for, except any that an order of spins or orbitals brings, so the crystal may be unstable against one.", "The values with spin–orbit coupling rest on a further run, with no atom moved. All the others leave it out. With Pa to Cm we haven't tested the coupling's effect on the formation energy against measurement, and it can differ much between functionals and between programs.", "The hull is built from a list of measured and predicted phases of these elements, in the same method. Most of those were relaxed by a learned potential and then loosely by DFT, which in a few left the potential's cell as it was.", "In our tests the cohesive energies of Th to Cm missed by up to 1 eV per atom.", "A label such as S1 counts that element's sites, in the structure's order.", "The formation energy is relative to bcc Ba, hcp Cd, α-U and orthorhombic S₈.", "Our list of phases has no other structure of this formula, so none was compared.", "Uranium has no stable isotope, so this crystal is radioactive.", "With spin–orbit coupling a gap in r²SCAN+rVV10 is usually too narrow, so it needn't be nearer the real one than the gap without."], "caution": "Some of these results are doubtful; see the notes after them.", "structure": {"cell": {"a": 12.416, "b": 7.07, "c": 7.351, "beta": 126.12}, "sites": [["Ba", "4i", 0.2537, 0, 0.7465], ["Cd", "2a", 0, 0, 0], ["U", "2d", 0, 0.5, 0.5], ["S", "4i", 0.2552, 0, 0.1733], ["S", "8j", 0.0447, 0.2524, 0.3035]], "relaxed_in": "r²SCAN+rVV10", "before_relaxation": {"source": "a calculated one from the Alexandria database", "space_group": "C2/m", "cell": {"a": 12.546, "b": 7.145, "c": 7.407, "beta": 125.75}, "sites": [["Ba", "4i", 0.2528, 0, 0.7432], ["Cd", "2a", 0, 0, 0], ["U", "2d", 0, 0.5, 0.5], ["S", "4i", 0.2578, 0, 0.1745], ["S", "8j", 0.0461, 0.2529, 0.3062]]}}, "values": {"formation_energy_eV_per_atom": -1.726, "energy_above_hull_meV_per_atom": 17, "cohesive_energy_eV_per_atom": 4.75, "band_gap_eV": 1.05, "gap_is_direct": true, "least_direct_gap_eV": 1.05, "density_g_per_cm3": 5.21, "volume_Å3_per_atom": 26.07, "magnetic_order": "none", "formation_energy_with_spin_orbit_eV_per_atom": -1.743, "band_gap_with_spin_orbit_eV": 0.89, "least_direct_gap_with_spin_orbit_eV": 0.89, "dimensions_of_bonding": 3, "is_polar": false, "nearest_neighbours_Å": {"U–S": 2.53, "Cd–S": 2.63, "Ba–S": 3.13}, "neighbours": {"Ba": "11 S at 3.13 to 3.93 Å [1 more S at 4.22 Å]", "Cd": "6 S (2 at 2.63 and 4 at 2.65 Å) [CdS₆ octahedron, angles 85 to 95°]", "U": "6 S at 2.53 Å [US₆ octahedron]", "S1": "1 U at 2.53 Å, 1 Cd at 2.63 Å and 3 Ba (1 at 3.13 and 2 at 3.60 Å)", "S2": "1 U at 2.53 Å, 1 Cd at 2.65 Å and 4 Ba (2 at 3.25 and 2 at 3.93 Å)"}, "lowest_mixture_of_other_formulas": [{"formula": "Ba2US6", "space_group": "P4_2/nmc", "share_of_atoms": 0.45, "formation_energy_eV_per_atom": -1.781, "structure_is_from": "the Materials Project"}, {"formula": "Ba2CdS3", "space_group": "Pnma", "share_of_atoms": 0.225, "formation_energy_eV_per_atom": -1.934, "structure_is_from": "the Materials Project"}, {"formula": "BaU2S5", "space_group": "P2_1/c", "share_of_atoms": 0.2, "formation_energy_eV_per_atom": -2.038, "structure_is_from": "the Materials Project"}, {"formula": "CdS", "space_group": "P6_3mc", "share_of_atoms": 0.125, "formation_energy_eV_per_atom": -0.786, "structure_is_from": "the Materials Project"}], "energy_above_that_mixture_meV_per_atom": 17}, "notes_on_the_results": {"notes": ["Through its 11 S, Ba shares faces with 4 Ba, 3 Cd and 3 U, edges with 2 Ba, 1 Cd and 1 U, and corners with 10 Ba. Through its 6 S, Cd shares faces with 6 Ba, edges with 2 Ba, and corners with 6 U. Through its 6 S, U shares faces with 6 Ba, edges with 2 Ba, and corners with 6 Cd.", "No moments survive from a start with parallel spins.", "The band gap is direct, at the zone-boundary point k = (1, 0, 0). The conduction bands are as low at the zone-boundary point k = (1, 0, −0.5), to within 0.01 eV. Here k is in the reciprocal axes of the conventional cell.", "At its size, the gap in r²SCAN+rVV10 is typically 20 to 40% too narrow, by our tests, and can be under half the real one."]}, "run_times": {"relaxation_and_ground_state": ["The learned potential PET-OMat, first guess at the structure, which DFT may not use (10 atoms): 10 s on 4 vCPUs (Intel Xeon).", "r²SCAN+rVV10 single point, 3 runs (10 atoms): from 5 s (3×3×3 k-mesh) to 32 s (144 k-points) on 4 vCPUs, summing to 52 s.", "r²SCAN+rVV10 relaxation (10 atoms, 48 k-points, 8 steps): 65 s on 16 vCPUs (Intel Xeon).", "r²SCAN+rVV10 single point with band energies (10 atoms, 45 k-points, bands at 78 k-points): 12 s on 16 vCPUs (Intel Xeon).", "r²SCAN+rVV10 single point with band energies (10 atoms, 45 k-points, bands at 20 k-points): 10 s on 4 vCPUs (AMD EPYC).", "r²SCAN+rVV10+SOC single point with band energies, 2 runs (10 atoms, 3×3×3 k-mesh): 7 s (bands at 11 k-points) and 13 s (with a search for the band edges over many further k-points) on 16 vCPUs (Intel Xeon).", "Together these used 31 vCPU-minutes."]}}